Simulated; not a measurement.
{"formula": "CdH2SeBr2", "space_group": "Cmc2_1", "property": "effective masses", "method": {"name": "r²SCAN+rVV10 without spin–orbit coupling or phonons, as the bare bands' conductivity masses, averaged over each edge's carriers at 300 K", "program": "The DFT code and BoltzTraP2 26.3.1", "known_error": "In our tests against HSE06 with spin–orbit coupling, r²SCAN's mean masses were 8% off for the electrons of 12 semiconductors and 13% off for the holes of nine, which were mostly too light."}, "notes": ["A carrier's mass is the harmonic mean over directions.", "The distance to the next band is the least at one k-point, among the states within 0.1 eV of the edge.", "Coordinates of k are in the reciprocal axes of the conventional cell.", "The remaining notes are on the crystal's structure and ground state.", "The gap in r²SCAN+rVV10 is typically 20 to 30% too narrow, by our tests."], "values": {"electron_mass_mₑ": 0.35, "electron_masses_by_direction_mₑ": {"along c": 0.31, "along b": 0.35, "along a": 0.39}, "electron_density_of_states_mass_mₑ": 0.34, "effective_density_of_conduction_states_at_300_K_per_cm3": 5e+18, "conduction_bottom_at": "Γ", "distance_to_the_next_conduction_band_eV": 0.71, "hole_mass_mₑ": 1.9, "hole_masses_by_direction_mₑ": {"along a": 1.1, "along c": 2.5, "along b": 5.4}, "hole_density_of_states_mass_mₑ": 3.6, "effective_density_of_valence_states_at_300_K_per_cm3": 1.7e+20, "valence_top_at": "near k = (0, 0.57, 0)", "distance_to_the_next_valence_band_eV": 0.03}, "structure": {"cell": {"a": 10.948, "b": 7.44, "c": 6.642}, "sites": [["Cd", "4a", 0, 0.098, 0], ["H", "8b", 0.0964, 0.3128, 0.3813], ["Se", "4a", 0, 0.3881, 0.25], ["Br", "8b", 0.1656, 0.1218, 0.6973]], "relaxed_in": "r²SCAN+rVV10", "starting_structure": "a calculated one from the Alexandria database"}, "ground_state": {"method": "r²SCAN+rVV10", "program": "dft", "energy_above_hull_meV_per_atom": 35, "magnetic_order": "none"}, "run_times": {"this_property": ["r²SCAN+rVV10 single point with band energies, 6 runs (12 atoms, 36 k-points): from 5 s (bands at 45 k-points) to 41 s (bands at 242 k-points) on 16 vCPUs, summing to 2.2 min.", "r²SCAN+rVV10 single point with band energies (12 atoms, 36 k-points, bands at 1 k-point): 6 s on 4 vCPUs (AMD EPYC).", "BoltzTraP2, band interpolation and Boltzmann transport (12 atoms, 7 bands, 571 irreducible k-points): 15 s on 4 vCPUs (Intel Xeon).", "Together these used 36 vCPU-minutes."]}}